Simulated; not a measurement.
{"formula": "VInSn4", "space_group": "P4/mcc", "property": "Mössbauer parameters", "of": {"nucleus": "119Sn"}, "method": {"name": "r²SCAN", "program": "dft", "known_error": "In our tests its isomer shifts missed 27 measured ones by 0.12 mm/s on average, and its splittings were typically a quarter off, and too large for tin(II)."}, "notes": ["The parameters are for atoms at rest. Velocities are for the γ ray of 23.87 keV. The splitting has the sign of eQVzz, for the excited level's tabulated quadrupole moment Q of −132 mb (Stone, IAEA, INDC(NDS)-0833, 2021).", "The hyperfine field rests on the calculated magnetic order, leaves out its orbital and dipolar parts, and isn't given as a value. At Sb in Pd₂MnSb it was 15% too large (Phys. Rev. C 13, OSTI 7362589).", "The isomer shift is against CaSnO₃ or SnO₂, from the density at the nucleus by a straight line that is fitted to the measured shifts of 27 sites. How well it ranks similar crystals hasn't been tested.", "Spin–orbit coupling is left out, which can move the gradients at and beside In and Sn. In our tests it moved some heavy elements' by next to nothing, and Bi's in Bi₂Se₃ by over half.", "The gradients are those of the magnetic state, whose order, uneven filling of the orbitals or slight distortion can give a site a gradient or an asymmetry that the structure's symmetry forbids.", "The remaining notes are on the crystal's structure and ground state.", "r²SCAN puts grey tin, the reference for Sn, about 0.1 eV per atom too far below white tin, the metal (against the real difference in Mehl et al., arXiv:2010.07168). So a metal's formation energy can be about 0.1 eV too high for each Sn atom, as our fit to measured intermetallics also finds, with a wide scatter. That changes its energy above the hull only where elemental Sn is a competing phase.", "r²SCAN can give a metal moments that are too large, or that the real one lacks, and can choose the wrong order."], "values": {"sites": {"Sn": {"isomer_shift_mm_per_s": 2.43, "quadrupole_splitting_mm_per_s": 1.61, "Vzz_1e21_V_per_m2": -18.0, "asymmetry": 0.71, "Vzz_axis": "at right angles to c", "contact_hyperfine_field_T": null}}}, "structure": {"cell": {"a": 7.062, "c": 5.849}, "sites": [["V", "2a", 0, 0, 0.25], ["In", "2c", 0.5, 0.5, 0.25], ["Sn", "8m", 0.1137, 0.3232, 0]], "relaxed_in": "r²SCAN", "starting_structure": "a calculated one from the Alexandria database"}, "ground_state": {"method": "r²SCAN", "program": "dft", "energy_above_hull_meV_per_atom": 114, "magnetic_order": "antiferromagnetic"}, "notes_on_the_results": {"notes": ["At Sn the calculation gives a contact hyperfine field of zero.", "By Löwdin's projections, Sn's valence shell holds 1.55 s and 2.49 p electrons, of which the p orbital along the axis of Vzz holds 0.95 electrons, and the two across it 0.77 each on average. These counts move charge from anions to cations, so they compare only between sites with like neighbours, and to about 0.03 electron. In our tests an imbalance of under 0.2 electron followed the gradient poorly. In a few test crystals an s electron was worth about +3.6 mm/s of shift, and a p electron −0.4."]}, "run_times": {"this_property": ["r²SCAN single point with electric field gradients, 2 runs (12 atoms, spin-polarised): 50 s (300 k-points) and 1.7 min (686 k-points) on 16 vCPUs (AMD EPYC).", "r²SCAN single point (12 atoms, 300 k-points, spin-polarised): 45 s on 16 vCPUs (AMD EPYC).", "Together these used 52 vCPU-minutes."]}}